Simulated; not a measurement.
{"formula": "YInTeSe", "space_group": "R3m", "property": "surface energy and band edges", "of": {"face": "(1 0 -1 4)", "terminations": ["Se, with Y at 1.79 Å beneath it as cut", "Te, with In at 0.97 Å beneath it as cut"]}, "method": {"name": "r²SCAN+rVV10 on a slab", "program": "dft"}, "notes": ["The cut isn't flat, but goes round some atoms.", "The cut breaks 10.1 In–Se (3.49 Å), 5.0 In–Te (3.25 Å), 2.5 Y–Se (2.84 Å) and 2.5 Y–Te (3.12 Å) bonds per nm², for the two new faces together.", "The slab's two sides differ, so its energy and stress are their means, and any pair of numbers is in the order of the terminations.", "The slab is bare and stoichiometric. A learned potential (PET-OMat) chose its cut.", "The values leave out spin–orbit coupling.", "The remaining notes are on the crystal's structure and ground state.", "Without spin–orbit coupling, a narrow gap in r²SCAN+rVV10 of a compound of Sb, Te, Hg or Tl can be too wide as well as too narrow."], "caution": "Some of these results are doubtful; see the notes after them.", "values": {"mean_surface_energy_J_per_m2": null, "ionisation_energy_eV": null, "electron_affinity_eV": null}, "structure": {"cell": {"a": 4.239, "c": 23.971}, "sites": [["Y", "3a", 0, 0, 0], ["In", "3a", 0, 0, 0.1639], ["Te", "3a", 0, 0, 0.5862], ["Se", "3a", 0, 0, 0.3932]], "relaxed_in": "r²SCAN+rVV10", "starting_structure": "a calculated one from the Alexandria database", "slab": {"atoms": 28, "thickness_A": 21.9, "surface_cell": {"a": 4.24, "b": 9.37, "gamma": 90.0}}}, "ground_state": {"method": "r²SCAN+rVV10", "program": "dft", "energy_above_hull_meV_per_atom": 79, "magnetic_order": "none"}, "notes_on_the_results": {"notes": ["As cut, the slab seems to have an electric field inside, from a polar cut or from charge that passes between its sides, and it wasn't relaxed. Another termination of this face needn't have one. Such a field tilts a slab's levels, and makes its energy depend on its thickness. So its figures are unreliable, and none is given as a value."], "on_the_method": {"known_error": "None applies, since it gives no value."}}, "run_times": {"this_property": ["The learned potential PET-OMat, first guess at the structure, which DFT may not use (4 atoms): 13 s on 4 vCPUs (AMD EPYC).", "The learned potential PET-OMat, screening and relaxations of candidate slabs, 6 runs (at most 128 atoms): from 33 s (1 face) to 2.5 min (12 faces) on 16 vCPUs, summing to 5.9 min.", "r²SCAN+rVV10 single point, 19 runs: from 20 s (4 atoms, 1,820 k-points) to 11 min (80 atoms, 35 k-points, cell with vacuum) on 16 vCPUs, summing to 48 min.", "r²SCAN+rVV10 single point, 9 runs: from 17 s (4 atoms, 256 k-points) to 52 s (28 atoms, 6 k-points, cell with vacuum) on 4 vCPUs (Intel Xeon), summing to 4.9 min.", "r²SCAN+rVV10 relaxation in a fixed cell, 2 runs (9 k-points, cell with vacuum): 36 s (28 atoms, 5 steps) and 74 s (40 atoms, 6 steps) on 16 vCPUs (Intel Xeon).", "r²SCAN+rVV10 single point with band energies (40 atoms, 16 k-points, bands at 20 k-points, cell with vacuum): 2.5 min on 16 vCPUs (Intel Xeon).", "r²SCAN+rVV10 single point with band energies (4 atoms, 196 k-points, bands at 1 k-point): 9 s on 4 vCPUs (Intel Xeon).", "HSE06 single point with band energies (4 atoms, 196 k-points, bands at 1 k-point): 19 s on 16 vCPUs (Intel Xeon).", "HSE06 single point (28 atoms, 6 k-points, cell with vacuum): 2.4 min on 16 vCPUs (Intel Xeon).", "Together these used 17 vCPU-hours.", "These runs were for 9 cuts of its faces together."]}}